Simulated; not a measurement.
{"formula": "NaH", "space_group": "Fm-3m", "property": "relaxed structure and ground state", "method": {"name": "RPBE", "program": "dft", "in_general": "The crystal is relaxed with density functional theory in a plane-wave PAW code, using RPBE, a GGA functional, with spin. DFT starts from a learned potential's guess (PET-MAD or PET-OMat) where that lies near the starting structure, and from the starting structure too where the guess goes far. A few collinear magnetic orders are tried wherever a moment survives, and the relaxation keeps the starting symmetry unless such an order lowers it. All this is at 0 K, for perfectly ordered crystals, without zero-point energy, spin–orbit coupling, a Hubbard U or long-range dispersion forces."}, "structure": {"cell": {"a": 4.927}, "sites": [["Na", "4a", 0, 0, 0], ["H", "4b", 0.5, 0.5, 0.5]], "relaxed_in": "RPBE", "starting_structure": "a measured one from the Crystallography Open Database", "before_relaxation": {"space_group": "Fm-3m", "cell": {"a": 4.88}, "sites": [["Na", "4a", 0, 0, 0], ["H", "4b", 0.5, 0.5, 0.5]]}}, "values": {"volume_Å3_per_atom": 14.95, "density_g_per_cm3": 1.33, "formation_energy_eV_per_atom": -0.148, "band_gap_eV": 3.88, "least_direct_gap_eV": 4.68, "magnetic_order": "none"}, "measured": ["Measured at an unlisted temperature: a = 4.880 Å (Wyckoff, Crystal Structures, volume 1, 1963; COD 9008680). The relaxed volume is 2.9% larger."], "notes_on_the_results": {"notes": ["Relaxed NaH: space group Fm-3m, 2 atoms in the primitive cell, 14.95 Å³ per atom, 1.33 g/cm³", "Neighbours: Na has 6 H at 2.46 Å [NaH₆ octahedron]. H has 6 Na at 2.46 Å. The shortest Na–Na distance is 3.48 Å.", "Formation energy: −0.148 eV per atom, from bcc Na (space group Im-3m) and H₂ molecules.", "Magnetism: no moments survive from a start with parallel spins.", "Band gap (RPBE): 3.88 eV, indirect, from W to L. The least direct gap is 4.68 eV, at L."]}, "run_times": {"this_calculation": ["RPBE single point (2 atoms, 7×7×7 k-mesh, spin-polarised): 1 s on 4 vCPUs (Intel Xeon).", "RPBE relaxation, 3 runs (2 atoms): from 1 s (7×7×7 k-mesh, 2 steps) to 2 s (7×7×7 k-mesh, 6 steps) on 4 vCPUs (Intel Xeon), summing to 4 s.", "RPBE single point with band energies, 2 runs (2 atoms, 7×7×7 k-mesh): 1 s (bands at 74 k-points) and 1 s (bands at 6 k-points) on 4 vCPUs (Intel Xeon).", "Together these used 28 vCPU-seconds."]}}